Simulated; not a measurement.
{"formula": "Ag3Hf2F14", "space_group": "P-1", "property": "electronic permittivity and Born charges", "method": {"name": "HSE06 perturbation theory, with the ions held, on the structure from r²SCAN, in its magnetic order", "program": "dft", "known_error": "In our tests of HSE06 on 15 magnetic insulators, beside four in which it gave no value or didn't finish, the electronic permittivity was typically 6% from the measured one, and no crystal's mean error was much over 10%, except in two compounds of Eu, whose values were 20 and 51% too high, but no tested crystal had a moment on a 4d or 5d metal."}, "notes": ["The indices and the reflectance, at normal incidence, hold well below the gap and above the vibrations, and the polarisability is by Clausius and Mossotti's relation. A single permittivity is a mean over directions, and the single index and the reflectance follow from the mean electronic permittivity. The principal indices are listed lowest first, and the birefringence is their spread.", "Tensors have x along a and y in the plane of a and b, and a Born tensor is that of the atom at its site's listed position, with a row for each direction of the field. An element's sites are numbered in the structure's order.", "The structure's stability wasn't tested in HSE06.", "The values leave out spin–orbit coupling.", "The remaining notes are on the crystal's structure and ground state.", "r²SCAN can choose the wrong magnetic order, or give one to a crystal that really has none."], "caution": "Some of these results are doubtful; see the notes after them.", "structure": {"cell": {"a": 5.635, "b": 5.688, "c": 9.214, "alpha": 87.82, "beta": 88.52, "gamma": 71.94}, "sites": [["Ag", "1a", 0, 0, 0], ["Ag", "2i", 0.1835, 0.1924, 0.6077], ["Hf", "2i", 0.4052, 0.4063, 0.2138], ["F", "1b", 0, 0, 0.5], ["F", "1e", 0.5, 0.5, 0], ["F", "2i", 0.157, 0.2852, 0.1264], ["F", "2i", 0.1591, 0.5097, 0.3899], ["F", "2i", 0.1722, 0.7639, 0.1728], ["F", "2i", 0.31, 0.8965, 0.8573], ["F", "2i", 0.3582, 0.4214, 0.712], ["F", "2i", 0.4966, 0.8599, 0.6184]], "relaxed_in": "r²SCAN", "starting_structure": "a measured one from the Crystallography Open Database"}, "values": {"electronic_permittivity": 2.71, "refractive_index": 1.65, "principal_refractive_indices": [1.537, 1.681, 1.72], "birefringence": 0.183, "reflectance_below_the_gap": 0.06, "electronic_polarisability_Å3_per_formula_unit": 24.4, "electronic_permittivity_tensor": [[2.78, -0.03, 0.23], [-0.03, 2.8, 0.16], [0.23, 0.16, 2.56]], "born_charges_e": [{"site": "Ag1", "mean": 2.44, "tensor": [[2.32, -0.25, 0.23], [-0.5, 2.29, 0.03], [-0.15, -0.12, 2.7]]}, {"site": "Ag2", "mean": 2.4, "tensor": [[2.49, -0.04, 0.15], [-0.15, 2.72, 0.09], [0.26, 0.26, 2.0]]}, {"site": "Hf", "mean": 5.13, "tensor": [[5.12, -0.55, 0.26], [-0.07, 5.24, 0.34], [0.15, -0.07, 5.03]]}, {"site": "F1", "mean": -0.81, "tensor": [[-0.91, -0.38, -0.27], [-0.4, -0.73, -0.22], [-0.46, -0.36, -0.79]]}, {"site": "F2", "mean": -1.25, "tensor": [[-0.76, 0.01, 0.29], [-0.03, -0.73, 0.15], [0.52, 0.37, -2.26]]}, {"site": "F3", "mean": -1.24, "tensor": [[-1.73, -0.51, -0.63], [-0.62, -1.03, -0.43], [-0.52, -0.29, -0.97]]}, {"site": "F4", "mean": -1.29, "tensor": [[-1.13, 0.41, 0.62], [0.76, -1.4, -0.21], [0.7, -0.27, -1.35]]}, {"site": "F5", "mean": -1.23, "tensor": [[-0.85, 0.57, -0.25], [0.49, -1.73, 0.46], [-0.19, 0.65, -1.11]]}, {"site": "F6", "mean": -1.23, "tensor": [[-1.23, 0.68, 0.42], [0.66, -1.37, -0.41], [0.53, -0.41, -1.09]]}, {"site": "F7", "mean": -1.44, "tensor": [[-2.0, -0.98, -0.7], [-0.96, -1.3, -0.49], [-0.81, -0.55, -1.01]]}, {"site": "F8", "mean": -1.29, "tensor": [[-1.01, 0.73, 0.01], [0.35, -1.55, 0.67], [-0.06, 0.73, -1.33]]}]}, "ground_state": {"method": "r²SCAN", "program": "dft", "energy_above_hull_meV_per_atom": 25, "magnetic_order": "antiferromagnetic"}, "notes_on_the_results": {"notes": ["Where the gap without exact exchange is narrow or closed, as it is here, HSE06's electronic permittivity can be far off.", "The remaining notes are on the crystal's structure and ground state.", "The crystal's relaxation began in space group C2/m with 19 atoms in the primitive cell, and didn't keep that symmetry.", "Without a U, the gap in r²SCAN of a compound with moments on an open d shell can be several times too narrow."]}, "run_times": {"this_property": ["HSE06 single point (38 atoms, 16 k-points, spin-polarised): 1.9 min on 16 vCPUs (AMD EPYC).", "HSE06 DFPT permittivity and Born charges with their ground state (38 atoms, 16 k-points, further k-points of its own for the field's response, spin-polarised): 32 min on 32 vCPUs (AMD EPYC).", "Together these used 18 vCPU-hours."]}}